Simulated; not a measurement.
{"fragment": "BH2F", "formula": "BH2F", "face": "Ir(211)", "about": "Part of a network of reactions for the thermal atomic layer deposition of Ir on itself. The slab was cut from the crystal at rev-vdW-DF2's lattice (a = 3.859 Å), and is 8.5 Å thick, with its lowest 50% of atoms held. It has (111) terraces three atoms wide, between (100) steps. In rev-vdW-DF2's tests of this slab with Cl, CO and an adatom, a finer k-mesh than the energies' moved an energy of adsorption by up to 0.008 eV (0.4%), a wider cell (where the site was the same) by 0.009 eV (0.5%), and more held layers by 0.02 eV (1.2%), where the percentages are of those energies' mean size.", "method": "Plane-wave PAW DFT. rev-vdW-DF2 made the structures and vibrations, from starts that learned potentials proposed, and r²SCAN+rVV10, optB88-vdW and RPBE are single points on those structures. optB88-vdW is close kin to rev-vdW-DF2, so their agreement shows little, and RPBE has no dispersion, so it binds large fragments too weakly. A star marks what is adsorbed. Each fragment is alone in its cell on a clean face, where a film that grows is crowded and rough. Energies are electronic, with no zero-point energy unless they say so. The slab is Ir72, with its lowest 36 atoms held, in a cell of 1.09 nm² by 25 Å, with a dipole correction. Its k-mesh is 2×2 shifted for structures and 3×3 shifted for energies, which are extrapolated from a Gaussian smearing of 0.2 eV. Each energy had a search for lower electronic states. rev-vdW-DF2's also tested for a magnet, and the other methods have spin only where it found one. Free molecules and solids were relaxed in rev-vdW-DF2 too, in cells and meshes of their own, and each method has one cutoff for them and the slab. Atoms count as bonded within 1.22 times the sum of their covalent radii plus 0.1 Å, and hollows of different stacking aren't told apart. Wavenumbers are with the slab held still, so by the reduced mass the stretch of a bond to one of its atoms is too low, by up to about half where that atom is much the lighter.", "search": "The learned potential PET-MAD relaxed 40 starts, which were made by docking it at random sites. Another learned potential relaxed 96 more starts. DFT relaxed 4 of the proposed structures.", "known_errors": ["Against 9 binding energies of H, O and small molecules on Ru, Rh and Ir, derived from measurements, the mean absolute error was 0.33 eV (29% of the mean size) in rev-vdW-DF2, 0.49 (43%) in r²SCAN+rVV10, 0.33 (29%) in optB88-vdW and 0.29 (25%) in RPBE. In rev-vdW-DF2, all of them were too strong. RPBE's error is mostly that of NH₃ and two alkanes, which it binds too weakly or not at all. In rev-vdW-DF2, 7 differences between them of over 0.2 eV (0.61 on average) were 25% off, and 100% had the right sign. So rev-vdW-DF2 missed our pass mark (0.2 eV and 25%, with differences under 50% off and 85% right in sign). Trends between faces are barely tested. No measured case had a halogen, a precursor or a large ligand, or was on Mo or a compound.", "A random 75 early fragments were searched again, about three times as hard and from another seed. In rev-vdW-DF2 that found a state over 0.1 eV lower (3% of a mean formation energy) in 6 of them, by at most 0.8 eV. The larger ones among them had had about 50 to 65 starts on PET-MAD, where later ones have 112."], "first_starts_that_became_something_else_on_PET-MAD": {"BF* + 2 H*": 30, "BHF* + H*": 10}, "adsorption_energy_eV": {"reaction": "BH2F(g) → BH2F*", "rev-vdW-DF2": -1.32, "r²SCAN+rVV10": -1.66, "optB88-vdW": -1.2, "RPBE": -0.75, "range": "0.91 eV, 74% of their mean size (0.46 eV without RPBE)", "signs": "agree"}, "formation_energy_eV": {"reaction": "BH3(g) + HF(g) → BH2F* + H2(g)", "rev-vdW-DF2": -2.75, "r²SCAN+rVV10": -3.09, "optB88-vdW": -2.66, "RPBE": -2.07, "range": "1.02 eV, 39% of their mean size (0.43 eV without RPBE)", "signs": "agree"}, "desorption": {"about": "Whole, by detailed balance with an ideal gas, assuming that every collision sticks with no barrier, on 15 sites a nm². It may react sooner. The adsorbate's atoms vibrate harmonically on a rigid slab, with imaginary modes and those under 50 cm⁻¹ raised to that, which understates the entropy of what is loosely bound.", "°C": [200, 300, 400], "rev-vdW-DF2_zero_point_change_on_adsorbing_eV": -0.02, "free_energy_of_adsorption_at_10_Pa_eV": {"rev-vdW-DF2": [-0.15, 0.1, 0.34], "r²SCAN+rVV10": [-0.49, -0.24, 0.0], "optB88-vdW": [-0.03, 0.21, 0.46], "RPBE": [0.42, 0.66, 0.91]}, "log10_rate_constant_per_s": {"rev-vdW-DF2": [2.5, 5.0, 6.6], "r²SCAN+rVV10": [-1.0, 2.0, 4.1], "optB88-vdW": [3.8, 6.0, 7.5], "RPBE": [8.6, 10.0, 10.9], "range": [9.6, 8.0, 6.8], "range_without_RPBE": [4.8, 4.0, 3.4]}}, "in_rev-vdW-DF2": {"bonded": "B to 2 Ir; H to 1 Ir", "bonds_to_the_slab_Å": {"B1–Ir(s)": [2.19, 2.28], "H2–Ir(s)": [1.66]}, "own_bonds_Å": {"B1–H3": 1.21, "B1–F4": 1.42}, "bader_charge_e": -0.07, "bader_charges_e": {"B1": 1.41, "H2": -0.16, "H3": -0.53, "F4": -0.8}, "work_function_eV": {"clean": 5.53, "with_it": 5.61}, "d_band_centre_of_the_bonded_atoms_when_clean_eV": -2.09, "largest_move_of_a_slab_atom_Å": 0.13, "wavenumbers_cm-1": "110 124 206 312 404 471 613 813 903 991 1893 2457", "structure_Å": "B1 0.00 0.00 1.49; H2 -0.57 -1.35 0.97; H3 -0.91 0.20 2.26; F4 1.23 -0.31 2.13; Ir(s) -0.20 -0.92 -0.59; Ir(s) 0.09 1.65 0.05"}, "doubts": ["Some of these results are doubtful; see the notes after them."], "notes_on_the_results": {"doubts": ["In DFT 3 of its 4 starts didn't stay whole, and the lowest of those became BF* + 2 H*, so this minimum may be a high and short-lived one, whose energy is no guide to how strongly the face binds it."]}, "run_times": ["a search for a fragment's poses with the learned potential PET-MAD (76 atoms): 201 s on 16 vCPUs (Intel Xeon).", "relaxations with a learned potential, and not DFT (76 atoms): 17 s on one shared H100.", "rev-vdW-DF2 relaxation of a slab, 5 runs (72 to 76 atoms): 37 to 495 s each on 16 vCPUs (AMD EPYC, Intel Xeon).", "rev-vdW-DF2 single point on a slab, with a search for lower electronic states, 3 runs (72 to 76 atoms): 23 to 327 s each on 16 vCPUs (AMD EPYC).", "r²SCAN+rVV10 single point on a slab, with a search for lower electronic states, 2 runs (72 to 76 atoms): 120 to 158 s each on 16 vCPUs (AMD EPYC).", "optB88-vdW single point on a slab, with a search for lower electronic states, 2 runs (72 to 76 atoms): 48 to 93 s each on 16 vCPUs (AMD EPYC, Intel Xeon).", "RPBE single point on a slab, with a search for lower electronic states, 2 runs (72 to 76 atoms): 37 to 214 s each on 16 vCPUs (AMD EPYC, Intel Xeon).", "rev-vdW-DF2 force constants of an adsorbate by finite differences in the DFT code (76 atoms): 372 s on 16 vCPUs (AMD EPYC)."]}